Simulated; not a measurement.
{"formula": "FeCo3", "space_group": "P4/mmm", "property": "surface energy and work function", "of": {"face": "(1 0 0)", "terminations": ["2 Co, with FeCo at 1.41 Å beneath it as cut", "FeCo, with 2 Co at 1.41 Å beneath it as cut"]}, "method": {"name": "r²SCAN on a slab", "program": "dft", "known_error": "In our r²SCAN tests on four faces of Fe and Ni, work functions were 0.25 to 1.0 eV too low, and Fe's mean surface energy matched measurement; other magnets' are untested."}, "notes": ["The slab was started in the crystal's magnetic order, and no other was tried at the face.", "The surface stress is rough: in our test on one face of a metal, it went from 0.8 to 1.9 N/m with the mesh and the thickness.", "The moments are sizes, for each element's outermost atoms, however deep those lie. Each is within a sphere whose radius is about 0.4 of its atom's shortest bond, so a change in that bond at the face changes the value by that alone.", "The cut breaks 44.1 Co–Co (2.42 to 2.82 Å), 25.2 Fe–Co (2.44 to 2.45 Å) and 6.3 Fe–Fe (2.82 Å) bonds per nm², for the two new faces together.", "The slab's two sides differ, so its energy and stress are their means, and any pair of numbers is in the order of the terminations.", "The slab is bare and stoichiometric. A learned potential (PET-OMat) chose its cut and starting positions, from which r²SCAN relaxed it, with its middle held. A reconstruction may have been missed, and no other thickness was tried.", "The remaining notes are on the crystal's structure and ground state.", "r²SCAN puts the magnetic metals Cr, Fe and Co too low in energy beside many of their compounds, so one that has been made can seem unstable, most of all where that element is among its competing phases.", "r²SCAN can give a metal moments that are too large, or that the real one lacks, and can choose the wrong order."], "structure": {"cell": {"a": 2.817, "c": 11.271}, "sites": [["Fe", "2g", 0, 0, 0.1269], ["Co", "1c", 0.5, 0.5, 0], ["Co", "1d", 0.5, 0.5, 0.5], ["Co", "2g", 0, 0, 0.3781], ["Co", "2h", 0.5, 0.5, 0.2515]], "relaxed_in": "r²SCAN", "starting_structure": "a calculated one from the Alexandria database", "slab": {"atoms": 32, "thickness_A": 11.3, "surface_cell": {"a": 2.82, "b": 11.27, "gamma": 90.0}}}, "values": {"mean_surface_energy_J_per_m2": 2.81, "work_function_eV": [3.93, 3.79], "mean_tensile_surface_stress_averaged_over_directions_N_per_m": 2.4, "outer_atoms_move_out_from_slab_middle_A": [{"Co": -0.08}, {"Fe": -0.04, "Co": -0.08}], "moment_within_spheres_of_topmost_atoms_μB": [{"Co": 2.03, "Fe": 2.92}, {"Co": 2.05, "Fe": 3.19}], "their_moment_within_spheres_in_the_crystal_μB": [{"Co": 1.98, "Fe": 3.02}, {"Co": 2.04, "Fe": 3.02}]}, "ground_state": {"method": "r²SCAN", "program": "dft", "energy_above_hull_meV_per_atom": 1, "magnetic_order": "ferromagnetic"}, "run_times": {"this_property": ["The learned potential PET-OMat, first guess at the structure, which DFT may not use (8 atoms): 12 s on 4 vCPUs (AMD EPYC).", "The learned potential PET-OMat, screening and relaxations of candidate slabs, 3 runs (at most 96 atoms): from 21 s (1 face) to 3.5 min (15 faces) on 16 vCPUs (Intel Xeon), summing to 4.3 min.", "r²SCAN relaxation in a fixed cell, 4 runs (spin-polarised, cell with vacuum): from 12 s (8 atoms, 169 k-points, 4 steps) to 6.4 min (48 atoms, 40 k-points, 8 steps) on 16 vCPUs (AMD EPYC), summing to 10 min.", "r²SCAN single point, 5 runs (spin-polarised): from 25 s (8 atoms, 2,400 k-points) to 3.1 min (48 atoms, 70 k-points, cell with vacuum) on 16 vCPUs (AMD EPYC), summing to 7.5 min.", "r²SCAN single point, 2 runs (8 atoms, 400 k-points, spin-polarised, cell with vacuum): 40 s each on 4 vCPUs (AMD EPYC).", "Together these used 5.9 vCPU-hours.", "These runs were for 4 cuts of its faces together."]}}